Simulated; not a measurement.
{"formula": "CsAuI3", "space_group": "I4/mmm", "property": "phonon spectrum", "method": {"name": "harmonic phonons by finite displacements in r²SCAN+rVV10", "program": "The DFT code for the forces and phonopy 4.13 for the interpolation, with our own scripts for the force constants and sums", "known_error": "In our tests of r²SCAN on insulators without moments, the highest optical frequency at Γ, without any longitudinal shift, was typically 1.3% from the measured one (91 crystals) and the entropy at 298 K 1.2% (62), with nine in ten within about 6 and 4%, but one soft polar mode was 30% too low."}, "notes": ["The force constants are from frozen waves at 4 distinct wavevectors, on a superlattice that is at least 16 Å across.", "The LO–TO splitting is from Born charges and ε∞ found by perturbation theory with r²SCAN.", "The optical frequencies at Γ are without the shift of the longitudinal modes.", "The sums over the modes are given whether or not the crystal survives to each temperature, and leave out anharmonicity and thermal expansion.", "An instability between the calculated wavevectors could be missed, as could a weak one to a uniform strain.", "The Debye temperature is that of a Debye spectrum with the same mean frequency, and can lie far from the usual one, which rests on the sound waves.", "The dispersion's lines are in the reciprocal axes of the conventional cell, and run from Γ up to the wave that doubles the primitive cell. A point with * is interpolated, which is least sure for the lowest branches, and can make a real mode imaginary. At ζ = 0 the longitudinal modes have their shift for that direction.", "Wavevectors q are in the reciprocal axes of the conventional cell.", "The values leave out spin–orbit coupling."], "caution": "The crystal's structure or ground state is in some doubt; see the notes after the results.", "values": {"has_imaginary_modes": false, "highest_frequency_cm-1": 193, "optical_frequencies_at_gamma_cm-1": [25, 26, 26, 34, 34, 34, 35, 37, 37, 45, 47, 47, 56, 56, 59, 63, 63, 72, 75, 84, 84, 99, 122, 154, 177, 177, 191], "highest_longitudinal_frequency_at_gamma_cm-1": 193, "frequencies_at_zone_boundary_cm-1": {"q = (0, 0, 1)": [20, 20, 26, 28, 28, 35, 35, 37, 37, 39, 39, 45, 48, 49, 49, 51, 51, 51, 61, 61, 69, 75, 84, 84, 100, 132, 147, 177, 177, 191], "q = (1/2, 1/2, 0)": [21, 25, 26, 26, 27, 27, 36, 37, 37, 41, 42, 48, 48, 48, 49, 51, 55, 56, 61, 62, 69, 71, 82, 82, 109, 128, 147, 176, 176, 191], "q = (1/2, 0, 1/2)": [25, 26, 27, 28, 34, 35, 36, 36, 40, 41, 42, 42, 42, 46, 49, 49, 52, 54, 60, 61, 71, 73, 79, 81, 114, 140, 143, 173, 177, 191]}, "dispersion_cm-1": {"(ζ, 0, 0)": {"ζ = 0": [0, 0, 0, 25, 26, 26, 34, 34, 34, 35, 37, 39, 45, 47, 50, 56, 56, 59, 63, 64, 72, 75, 84, 85, 99, 122, 154, 177, 177, 191], "ζ = 1/2*": [19, 24, 29, 29, 30, 34, 36, 36, 38, 41, 42, 43, 43, 45, 47, 50, 55, 57, 61, 62, 71, 73, 79, 81, 114, 136, 146, 173, 177, 191], "ζ = 1": [20, 20, 26, 28, 28, 35, 35, 37, 37, 39, 39, 45, 48, 49, 49, 51, 51, 51, 61, 61, 69, 75, 84, 84, 100, 132, 147, 177, 177, 191]}, "(ζ, ζ, 0)": {"ζ = 0": [0, 0, 0, 25, 26, 26, 34, 34, 34, 35, 37, 39, 45, 47, 50, 56, 56, 59, 63, 64, 72, 75, 84, 85, 99, 122, 154, 177, 177, 191], "ζ = 1/4*": [14, 15, 27, 27, 31, 31, 35, 35, 36, 38, 38, 39, 44, 49, 49, 53, 56, 58, 62, 63, 71, 73, 79, 84, 108, 130, 150, 175, 177, 191], "ζ = 1/2": [21, 25, 26, 26, 27, 27, 36, 37, 37, 41, 42, 48, 48, 48, 49, 51, 55, 56, 61, 62, 69, 71, 82, 82, 109, 128, 147, 176, 176, 191]}, "(0, 0, ζ)": {"ζ = 0": [0, 0, 0, 25, 26, 26, 34, 34, 34, 37, 37, 43, 45, 47, 47, 56, 56, 60, 63, 63, 73, 75, 84, 84, 99, 122, 154, 177, 177, 193], "ζ = 1/2*": [14, 14, 26, 28, 28, 31, 35, 35, 35, 38, 38, 45, 45, 48, 48, 51, 54, 54, 62, 62, 71, 75, 84, 84, 99, 127, 151, 177, 177, 192], "ζ = 1": [20, 20, 26, 28, 28, 35, 35, 37, 37, 39, 39, 45, 48, 49, 49, 51, 51, 51, 61, 61, 69, 75, 84, 84, 100, 132, 147, 177, 177, 191]}}, "density_of_states": {"bin_width_cm-1": 10, "percent_of_modes": [0, 2, 13, 18, 18, 9, 8, 7, 5, 0, 1, 2, 1, 3, 3, 0, 0, 7, 0, 3]}, "mean_frequency_cm-1": 68, "mean_frequency_by_element_cm-1": {"Cs": 38, "Au": 86, "I": 72}, "debye_temperature_of_the_mean_frequency_K": 131, "widest_gap_cm-1": 19, "branch_groups": [{"branches": 24, "range_cm-1": [0, 85], "kinetic_energy_percent": {"I": 57, "Cs": 25, "Au": 18}}, {"branches": 1, "range_cm-1": [99, 114], "kinetic_energy_percent": {"I": 99}}, {"branches": 2, "range_cm-1": [122, 154], "kinetic_energy_percent": {"I": 98}}, {"branches": 2, "range_cm-1": [173, 177], "kinetic_energy_percent": {"Au": 51, "I": 49}}, {"branches": 1, "range_cm-1": [191, 193], "kinetic_energy_percent": {"Au": 51, "I": 48}}], "zero_point_energy_meV_per_atom": 12.7, "vibrational_free_energy_meV_per_atom": {"50 K": 9, "100 K": -4, "200 K": -46, "298 K": -101, "600 K": -312, "1000 K": -652}, "vibrational_entropy_J_per_K_mol_atoms": {"50 K": 17.5, "100 K": 31.8, "200 K": 48.1, "298 K": 57.9, "600 K": 75.2, "1000 K": 87.9}, "isochoric_heat_capacity_J_per_K_mol_atoms": {"50 K": 18.3, "100 K": 22.5, "200 K": 24.2, "298 K": 24.6, "600 K": 24.9, "1000 K": 24.9}, "isochoric_specific_heat_at_298_K_J_per_g_K": 0.173, "mean_on_site_force_constant_N_per_m": {"Cs": 12, "Au": 126, "I": 56}, "rms_displacement_along_one_axis_at_298_K_Å": {"Cs": 0.213, "Au": 0.138, "I": 0.181}, "rms_displacement_along_one_axis_at_0_K_Å": {"Cs": 0.059, "Au": 0.039, "I": 0.052}, "rms_displacement_by_axis_at_298_K_Å": {"Cs": {"c": 0.222, "perpendicular to c": 0.209}, "Au": {"c": 0.135, "perpendicular to c": 0.14}, "I": {"c": 0.188, "perpendicular to c": 0.178}}}, "structure": {"cell": {"a": 8.216, "c": 11.992}, "sites": [["Cs", "4d", 0, 0.5, 0.25], ["Au", "2a", 0, 0, 0], ["Au", "2b", 0, 0, 0.5], ["I", "4e", 0, 0, 0.2183], ["I", "8h", 0.2689, 0.2689, 0]], "relaxed_in": "r²SCAN+rVV10", "starting_structure": "a measured one from the Crystallography Open Database"}, "ground_state": {"method": "r²SCAN+rVV10", "program": "dft", "energy_above_hull_meV_per_atom": 0, "magnetic_order": "none"}, "notes_on_the_results": {"notes": ["The zone's boundary is listed only where a wave doubles the cell. The softest mode there has 60% of its kinetic energy on I and 38% on Au, and moves the atoms mostly perpendicular to c. Au moves furthest.", "The remaining notes are on the crystal's structure and ground state.", "Only estimates put some other structures of this formula higher, so one may still be lower. They rest partly on a stored DFT result in the DFT code's r²SCAN, shifted by a fit to the scale of the DFT code's r²SCAN+rVV10, and partly on a structure that a learned potential relaxed, and DFT didn't.", "In our tests on compounds of Rh, Ir, Pd, Pt or Au with oxygen or a halogen, so narrow a gap in r²SCAN+rVV10 was typically 45 to 65% narrower than HSE06's, which may itself be too wide."]}, "run_times": {"this_property": ["r²SCAN+rVV10 single point (10 atoms, 128 k-points): 24 s on 4 vCPUs (AMD EPYC).", "r²SCAN+rVV10 single point, 31 runs: from 24 s (10 atoms, 128 k-points) to 63 s (20 atoms, 64 k-points) on 16 vCPUs (AMD EPYC), summing to 23 min.", "r²SCAN DFPT permittivity and Born charges with their ground state (10 atoms, 5×5×5 k-mesh, 9×9×9 k-mesh for the density and further k-points of its own for the field's response): 91 s on 16 vCPUs (AMD EPYC).", "phonopy, phonon spectrum and thermal properties from given force constants (10 atoms): 3 s on 4 vCPUs (AMD EPYC).", "phonopy, phonon density of states from given force constants (10 atoms): 2 s on 4 vCPUs (AMD EPYC).", "phonopy, phonon dispersion from given force constants (10 atoms): 2 s on 4 vCPUs (AMD EPYC).", "Together these used 6.7 vCPU-hours."]}}